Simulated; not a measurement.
{"material": "amorphous Hf₆₄Sr₃₆ oxide", "nominal_atomic_percent": {"Hf": 24.24, "O": 62.12, "Sr": 13.64}, "how_its_cells_were_made": "The learned potential PET-MAD-S 1.6 cooled 6 melts of about 99 atoms (starting temperature 4400 to 4500 K) at 97 to 290 K/ps, with its pressure corrected to DFT's, to 45% of their starting temperature, and then to 300 K in a few ps. VASP, in r²SCAN+rVV10 without spin, then relaxed each glass's atoms and volume at 0 K. Springs kept the hot anions from pairing. So fast a quench leaves more disorder than a real glass has, and the composition may really crystallise or unmix.", "cell": "Number 1 of 6. One cell's values scatter about the glass's.", "atoms_in_the_cell": {"Hf": 24, "O": 62, "Sr": 14}, "structure": {"method": "A learned potential's quench, last relaxed in r²SCAN+rVV10 by our DFT code.", "cubic_cell_side_angstrom": 11.308, "positions_angstrom": {"Hf": [[0.69, 0.57, 9.38], [1.44, 8.88, 7.41], [9.82, 2.98, 9.6], [9.49, 0.53, 0.31], [3.32, 4.46, 1.55], [6.11, 0.41, 5.77], [3.25, 0.61, 7.36], [9.09, 0.01, 3.72], [6.95, 0.83, 8.9], [7.4, 5.79, 5.0], [2.83, 6.58, 8.61], [1.17, 4.74, 3.9], [6.64, 3.21, 11.02], [5.26, 6.3, 11.17], [4.2, 6.74, 5.56], [8.54, 2.57, 6.51], [8.52, 7.12, 2.23], [1.19, 3.19, 7.44], [6.6, 8.8, 4.44], [6.25, 0.77, 1.87], [0.86, 1.92, 1.56], [2.84, 7.39, 2.67], [10.87, 8.06, 4.46], [8.51, 5.96, 10.4]], "O": [[3.11, 8.68, 8.68], [5.36, 9.81, 5.74], [8.49, 7.55, 4.54], [10.1, 4.97, 9.43], [2.47, 7.32, 6.53], [6.53, 5.18, 9.92], [2.93, 5.82, 4.31], [1.75, 0.64, 2.82], [10.6, 10.27, 4.33], [9.9, 0.83, 9.51], [11.15, 6.03, 4.65], [9.78, 6.37, 0.61], [2.76, 0.49, 9.4], [4.42, 8.08, 3.95], [3.25, 2.68, 7.48], [5.24, 11.01, 0.64], [1.69, 4.91, 8.24], [10.35, 0.84, 2.23], [9.6, 9.93, 0.13], [10.19, 8.17, 2.55], [5.72, 0.37, 3.68], [0.31, 9.99, 8.78], [7.1, 8.54, 2.53], [2.03, 3.26, 0.54], [10.38, 3.1, 7.31], [10.46, 2.51, 0.28], [8.02, 5.37, 3.14], [5.29, 0.26, 7.78], [2.32, 10.36, 6.38], [6.32, 7.39, 5.86], [7.23, 6.78, 0.56], [6.71, 2.68, 1.7], [6.53, 2.47, 5.93], [4.08, 0.94, 5.56], [7.23, 10.2, 9.17], [5.51, 5.14, 5.17], [8.25, 4.67, 6.35], [9.27, 1.71, 4.74], [2.94, 3.41, 3.08], [4.88, 4.02, 0.35], [1.44, 8.41, 3.82], [0.65, 2.69, 9.43], [3.3, 5.78, 10.42], [8.49, 3.93, 11.08], [8.03, 2.75, 8.55], [8.04, 11.25, 1.94], [4.35, 6.3, 1.69], [7.62, 1.23, 10.92], [4.55, 6.22, 7.59], [5.63, 2.33, 9.53], [7.94, 0.61, 7.09], [8.95, 7.51, 9.22], [7.73, 10.42, 4.91], [1.39, 3.5, 5.45], [2.37, 8.63, 1.23], [1.7, 5.73, 2.0], [0.67, 0.33, 0.11], [5.21, 8.07, 10.42], [1.13, 1.12, 7.33], [10.93, 8.4, 6.48], [0.89, 7.28, 8.84], [0.14, 3.32, 2.89]], "Sr": [[3.36, 2.89, 9.91], [10.95, 8.27, 10.59], [9.28, 9.82, 7.89], [3.41, 10.42, 4.16], [9.09, 3.43, 2.22], [0.7, 5.09, 10.9], [5.94, 4.22, 7.73], [4.1, 3.21, 5.06], [5.54, 8.77, 8.04], [7.1, 9.33, 0.1], [3.48, 9.87, 10.82], [0.54, 1.19, 4.87], [10.57, 6.05, 7.35], [0.49, 9.97, 2.02]]}}, "density": {"method": "The volume that VASP's r²SCAN+rVV10 gave after the learned potential's quench.", "known_error": "It was 4% from the measured density (root mean square) in 45 oxide glasses and dense films.", "g_per_cm3": 7.47}, "thermal_conductivity": {"method": "Calculated by the harmonic theory of Allen and Feldman, in r²SCAN+rVV10 without spin, by our plane-wave PAW DFT code. That relaxed the cell's atoms again at its volume, to 0.003 eV/Å, and found its force constants by perturbation theory, at 500 eV and Γ. They were interpolated to 4×4×4 wavevectors, with the long-ranged forces of the Born charges. A mode's diffusivity sums its couplings to the others by the heat flux, and we gave that sum's delta function a Gaussian's standard deviation of 0.96 meV, which is four spacings of the lower half of the modes. The modes have Bose–Einstein statistics, and the structure is frozen at every temperature. Anharmonicity, the long free paths of sound waves, any electrons' heat and a film's interfaces are left out.", "known_error": "It usually reads low, and it failed its check on films. For about 55 bulk oxide glasses at room temperature, it gave a median 0.8 of the measured value, and 0.65 to 1.1 for eight in ten. About a quarter of those were measured as diffusivities, which we multiplied by our own heat capacities. For 19 oxide and nitride films the median was 0.8 too, but that range was 0.5 to 1.6, and it predicted the changes between one laboratory's films no better than assuming none. In–Zn and In–Ga–Zn oxides read 0.45 to 0.75, and no oxide of Hf or Zr could be checked. Other temperatures are nearly unchecked, and the cold values can be much lower still, as Si₃N₄'s was at 100 K.", "at_300_k_w_per_m_k": 0.709, "along_x_y_and_z_at_300_k_w_per_m_k": [0.719, 0.708, 0.701], "by_temperature_w_per_m_k": {"100 K": 0.39, "150 K": 0.514, "200 K": 0.603, "250 K": 0.666, "300 K": 0.709, "400 K": 0.762, "500 K": 0.791, "600 K": 0.808}}, "dielectric_response": {"method": "Perturbation theory in r²SCAN+rVV10 by our DFT code, on a shifted 2×2×2 mesh, with the ions' part from the harmonic modes at Γ. One soft mode can dominate that part in a cell.", "known_error": "These weren't themselves checked against measurements. In 356 oxide cells both constants were a median 2% above those of a method in VASP, whose static constant erred by about 25% against measured oxides. That one was 1.6 to 1.8 times too high for five of nine films with much La or Zr, and only 0.4 to 0.6 of the four highest measured constants, those of Nb₂O₅, SrTa₂O₆, LaLuO₃ and a bismuth borate.", "electronic_dielectric_constant": 3.78, "static_dielectric_constant": 17.0, "mean_born_charges_e": {"Hf": 4.63, "O": -2.37, "Sr": 2.57}}, "notes_on_the_results": {"remarks": ["1 of the 6 melts showed Bragg peaks at first, and ended amorphous only when cooled again, faster."]}, "run_times": ["r²SCAN+rVV10 relaxation, perturbation theory with a field and Allen–Feldman sums in our DFT code (100 atoms): 1,174 s on 16 vCPUs (AMD EPYC)."]}